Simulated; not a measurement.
{"formula": "MnRh2IrO8", "space_group": "Cmmm", "property": "orbital make-up of the electronic states", "method": {"name": "r²SCAN+U (U = 1.7 eV on Mn), with Löwdin's projections of the states", "program": "our DFT code", "known_error": "In our tests on eleven compounds of Cr to Ni, VASP's U, which acts on other orbitals than our DFT code's, gave the d states 1 to 9 points more of the valence edge, in one made the lowest empty state another band's, and moved the d states' centre up by up to 0.4 eV and the anion's p down by up to 0.6 in the five where those were compared, while another choice of orbitals often changes a share by 10 to 60% of itself."}, "notes": ["Our DFT code projects the states on free atoms' orbitals, made orthogonal by Löwdin's method, and our own script averages over energy, so counts and shares are approximate.", "A shell's centre is the mean energy of the middle 80% of its filled states, over all its element's atoms, and its marks are the means around their 10% and 90% points. Its count includes its share of the bonds, so a formally empty shell has one too.", "What a shell has below the lowest energy that is counted, as in the 2s bands of N, O and F, is left out, so its count can be short.", "Energies are from the Fermi level, and states are counted down to −12 eV. A shell may have gaps between its marks, so its centre is a mean and needn't be a level. Weight in a distant band can pull a mark far out, and the centre too.", "The U lowers the filled states of the shell that it acts on and raises the empty ones, so these figures depend on its size.", "Densities of states are of both spins, and are converged to about 5%, except beside narrow peaks and in dips. Those at the Fermi level are averaged over about 0.1 eV, so beside a steep edge they take in its tail.", "The rest of the states lies in shells that aren't named, such as most elements' outer s, or in no orbital, as between the atoms. Most metals' empty p shells aren't projected on, so their neighbours' counts and shares take in part of that weight.", "These states are calculated without spin–orbit coupling, which would split Ir 5d.", "The remaining notes are on the crystal's structure and ground state.", "r²SCAN+U can choose the wrong magnetic order, or give one to a crystal that really has none."], "caution": "The crystal's structure or ground state is in some doubt; see the notes after the results.", "values": {"filled_shells": {"Mn 3d": {"electrons_per_atom": 4.8, "centre_eV": -5.06, "lower_mark_eV": -7.4, "upper_mark_eV": -2.2}, "Rh 4d": {"electrons_per_atom": 7.0, "centre_eV": -3.42, "lower_mark_eV": -7.4, "upper_mark_eV": -0.8}, "Ir 5d": {"electrons_per_atom": 6.5, "centre_eV": -4.22, "lower_mark_eV": -7.9, "upper_mark_eV": -0.8}, "O 2p": {"electrons_per_atom": 4.8, "centre_eV": -4.71, "lower_mark_eV": -7.6, "upper_mark_eV": -1.5}}, "states_at_the_fermi_level_per_eV_per_atom": 0.33, "mean_states_per_eV_per_atom_in_ranges_from_the_fermi_level": {"−1.5 to 0 eV": 0.56, "−0.3 to 0 eV": 0.4, "0 to 0.3 eV": 0.33, "0 to 1.5 eV": 0.29}, "shares_at_the_fermi_level_percent": {"O 2p": 47, "Rh 4d": 34, "Ir 5d": 15, "Mn 3d": 2, "the rest": 2}, "states_at_the_fermi_level_per_eV_per_atom_of_its_element": {"Mn 3d": 0.078, "Rh 4d": 0.68, "Ir 5d": 0.6, "O 2p": 0.23}}, "structure": {"cell": {"a": 6.317, "b": 6.342, "c": 6.104}, "sites": [["Mn", "2a", 0, 0, 0], ["Rh", "4l", 0, 0.5, 0.247], ["Ir", "2d", 0, 0, 0.5], ["O", "4g", 0.3004, 0, 0], ["O", "4h", 0.3023, 0, 0.5], ["O", "8n", 0, 0.1896, 0.2432]], "relaxed_in": "r²SCAN+U (U = 1.7 eV on Mn)", "starting_structure": "a calculated one from the Alexandria database"}, "ground_state": {"method": "r²SCAN+U", "program": "our DFT code", "energy_above_hull_meV_per_atom": 20, "magnetic_order": "ferrimagnetic"}, "notes_on_the_results": {"notes": ["Within 1.5 eV of the Fermi level the density of states, per eV and atom and averaged over about 0.1 eV, is highest (1.15) at the lower end of that range. Within 1.5 eV of the Fermi level it is lowest (0.18) at +1.15 eV.", "The remaining notes are on the crystal's structure and ground state.", "The electrons with a U may settle in several states, and this is the lowest that a search found in this cell.", "The crystal comes out as a metal with its U, which suits insulators: a U favours moments, and an order of charges or orbitals that would open a gap can be missed."]}, "run_times": {"this_property": ["Our DFT code, r²SCAN+U single point with density of states (12 atoms, 384 k-points, 2,475-point k-mesh for the density of states, spin-polarised): 60 s on 16 vCPUs (AMD EPYC)."]}}